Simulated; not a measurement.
{"formula": "NH4Mg(HSO4)(SO4)·2H2O", "space_group": "P-1", "property": "spin–orbit splittings at the band edges", "method": {"name": "r²SCAN with spin–orbit coupling", "program": "dft", "known_error": "In our tests on 11 semiconductors with no atom heavier than tellurium, r²SCAN's split-off energies were typically 5% under the measured ones (in Carrier and Wei, arXiv:cond-mat/0403409), while its gaps are usually too narrow, and its spin splittings have had only one test against measurement (Sakano et al., arXiv:1205.3005)."}, "notes": ["The bands, and so the gap, were made self-consistent with spin–orbit coupling, with no atom moved.", "The crystal has an inversion, which with time reversal keeps every level twofold, so no band's spins are split.", "Coordinates of k are in the reciprocal axes of the conventional cell.", "The remaining notes are on the crystal's structure and ground state.", "The gap in r²SCAN+rVV10 is typically 20 to 30% too narrow, by our tests."], "structure": {"cell": {"a": 7.002, "b": 7.661, "c": 8.239, "alpha": 85.36, "beta": 73.81, "gamma": 76.95}, "sites": [["N", "2i", 0.2429, 0.261, 0.4937], ["H", "2i", 0.117, 0.0424, 0.8308], ["H", "2i", 0.1195, 0.3005, 0.4449], ["H", "2i", 0.1978, 0.5814, 0.1188], ["H", "2i", 0.2149, 0.3172, 0.6099], ["H", "2i", 0.2612, 0.7847, 0.488], ["H", "2i", 0.2718, 0.1246, 0.5063], ["H", "2i", 0.3224, 0.9212, 0.8488], ["H", "2i", 0.3687, 0.2972, 0.412], ["H", "2i", 0.3908, 0.4578, 0.1584], ["Mg", "2i", 0.253, 0.2527, 0.992], ["S", "2i", 0.2006, 0.618, 0.7648], ["S", "2i", 0.2899, 0.8999, 0.2357], ["O", "2i", 0.0527, 0.7215, 0.9071], ["O", "2i", 0.0857, 0.8699, 0.2645], ["O", "2i", 0.1422, 0.6678, 0.6041], ["O", "2i", 0.2024, 0.4242, 0.797], ["O", "2i", 0.2474, 0.0443, 0.8511], ["O", "2i", 0.261, 0.4578, 0.1361], ["O", "2i", 0.3118, 0.0837, 0.1879], ["O", "2i", 0.3437, 0.8705, 0.4094], ["O", "2i", 0.4025, 0.6555, 0.7486], ["O", "2i", 0.4388, 0.7714, 0.1164]], "relaxed_in": "r²SCAN+rVV10", "starting_structure": "a calculated one from the Open Quantum Materials Database"}, "values": {"r²SCAN_gap_without_the_coupling_eV": 6.23, "r²SCAN_gap_with_the_coupling_eV": 6.23, "valence_top_at": "zone-boundary point k = (0, 0, 0.5)", "conduction_bottom_at": "Γ", "valence_spin_splitting_meV": 0, "valence_spin_splitting_coefficient_α_eV_Å": 0, "conduction_spin_splitting_meV": 0, "conduction_spin_splitting_coefficient_α_eV_Å": 0}, "ground_state": {"method": "r²SCAN+rVV10", "program": "dft", "energy_above_hull_meV_per_atom": 0, "magnetic_order": "none"}, "notes_on_the_results": {"notes": ["Without the coupling, neither edge is a threefold level that lies clear of the other bands, so no split-off energy is given."]}, "run_times": {"this_property": ["r²SCAN single point, 2 runs (46 atoms): 5 s (32 k-points) and 9 s (96 k-points) on 16 vCPUs (AMD EPYC).", "r²SCAN single point with band energies, 2 runs (46 atoms, 32 k-points): 6 s (bands at 14 k-points) and 34 s (bands at 120 k-points) on 16 vCPUs.", "r²SCAN+SOC single point with band energies (46 atoms, 32 k-points, with a search for the band edges over many further k-points): 43 s on 16 vCPUs (Intel Xeon).", "Together these used 26 vCPU-minutes."]}}